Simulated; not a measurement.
{"formula": "Cs2OsCl6", "space_group": "I4/mmm", "property": "refractive index and optical absorption", "method": {"name": "r²SCAN+rVV10 by independent particles, moved to HSE06's gap, without excitons, local fields, phonons or spin–orbit coupling", "program": "dft", "known_error": "We have no test on magnets, and in our tests on 54 other crystals with direct gaps over 1.2 eV, it missed the refractive index measured below the gap by 3% on average."}, "notes": ["Spin–orbit coupling, which is left out, may change the gap and this spectrum.", "The onsets share the error of HSE06's gap. In our one test on a magnet of a 4d or 5d metal HSE06's gap was about 2 eV wider than the measured one, and in 44 magnetic insulators of 3d metals it missed by 0.7 eV on average.", "The remaining notes are on the crystal's structure and ground state.", "Without a U, the gap in r²SCAN+rVV10 of a compound with moments on an open d shell can be several times too narrow.", "The magnetic orders were compared without spin–orbit coupling, which is strong on Os, and can change which is lowest.", "r²SCAN+rVV10 can choose the wrong magnetic order, or give one to a crystal that really has none."], "caution": "Some of these results are doubtful; see the notes after them.", "values": {"refractive_index_at_long_wavelengths": 1.91, "electronic_permittivity": 3.66, "refractive_index_at_589_nm": 1.92, "refractive_index_at_589_nm_by_polarisation": {"across c": 1.94, "along c": 1.87}, "birefringence_at_long_wavelengths": 0.026, "birefringence_at_589_nm": 0.192, "abbe_number": null, "onset_of_direct_absorption_at_1_per_μm_eV": 1.68, "onset_above_band_gap_eV": 0.08, "onset_of_direct_absorption_at_10_per_μm_eV": 1.79, "direct_absorption_at_589_nm_per_μm": 0.043, "efficiency_of_an_ideal_solar_cell_0.5_μm_thick_by_direct_absorption_percent": 14.4}, "structure": {"cell": {"a": 7.111, "c": 10.281}, "sites": [["Cs", "4d", 0, 0.5, 0.25], ["Os", "2a", 0, 0, 0], ["Cl", "4e", 0, 0, 0.2296], ["Cl", "8h", 0.2326, 0.2326, 0]], "relaxed_in": "r²SCAN+rVV10", "starting_structure": "a calculated one from the Open Quantum Materials Database"}, "ground_state": {"method": "r²SCAN+rVV10", "program": "dft", "energy_above_hull_meV_per_atom": 0, "magnetic_order": "antiferromagnetic"}, "notes_on_the_results": {"notes": ["Every transition is moved up by 1.19 eV, which makes the least direct gap 1.61 eV, as in HSE06. That is also its band gap, to within 0.02 eV.", "The transition across r²SCAN+rVV10's least direct gap is forbidden or nearly so: its Kane energy 2|p|²/m is under 0.01 eV. No transition at that point up to 3.0 eV higher has a mean Kane energy of 1 eV.", "Some polarisation reaches 1 per μm at 1.66 eV, and at 1.75 eV all of them do, a spread of 0.08 eV. By axis, it is first reached at 1.68 eV across c and 1.67 eV along c.", "Up to 9 eV, the mean ε₂, smoothed by 0.1 eV, has 6 peaks, of which the lowest in energy and the most prominent are 1.1 at 1.8 eV, 3.2 at 4.3 eV, 3.0 at 6.3 eV and 3.3 at 7.6 eV.", "Light of 589 nm lies above the direct gap, so the index there is the real part of a complex one, which we haven't tested and which can change fast with the wavelength. The mean index rises by 0.3735 from 656 to 486 nm, for an Abbe number of 2.5, which doesn't count, since the crystal absorbs at or near those wavelengths.", "Sunlight (AM1.5G) offers 25.5 mA/cm² above the band gap of 1.60 eV, of which a film 500 nm thick on a mirror, with no reflection at its front, absorbs 12.3. With only the radiative loss of a perfect absorber with that gap, a film's efficiency would be 14.4%. That is as uncertain as the absorption near the edge.", "The shift exceeds the gap that it corrects, so the strength of the absorption near the edge is uncertain. Where that absorption is strong, the index is uncertain too, even at long wavelengths. In a magnet one shift for all transitions is crude, and those within an ion's own shell, which colour many such crystals, are missing. Its magnetic order, with its orbitals, has less symmetry than the given structure, and so adds to any difference between polarisations. Domains, or warmth, would average that part out. If p, d or f levels of Os form a band edge, spin–orbit coupling mixes them, which can brighten a weak or forbidden transition, though not one that parity forbids, and can shrink the spread between polarisations.", "The order of its spins splits polarisations that the given structure makes alike, so the spread of the onsets is unsure, and the birefringence may owe something to that order.", "The remaining notes are on the crystal's structure and ground state.", "By the formula's charges, its Os has four 5d electrons, and in an octahedron spin–orbit coupling usually leaves such an ion with no moment (J = 0). So the real crystal may well have no moments on Os, and no order of them. In our tests K₂OsBr₆ and Ba₂YIrO₆ kept their moments even with the coupling, though both are really non-magnetic (Warzanowski et al., doi:10.1103/PhysRevB.108.125120, 2023; and Hammerath et al., arXiv:1707.06027, 2017)."]}, "run_times": {"this_property": ["HSE06 single point with band energies (36 atoms, 6 k-points, bands at 6 k-points, spin-polarised): 1.7 min on 32 vCPUs (Intel Xeon).", "r²SCAN+rVV10 single point with independent-particle optics (36 atoms, 48 k-points, 355 bands, k·p interpolation between the k-points, spin-polarised): 9.2 min on 16 vCPUs (Intel Xeon).", "r²SCAN+rVV10 single point with independent-particle optics (36 atoms, 48 k-points, 1 k-point for the optics, 66 empty bands, spin-polarised): 5.3 min on 16 vCPUs (Intel Xeon).", "Together these used 4.8 vCPU-hours."]}}